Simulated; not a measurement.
{"title": "Diffusion of Fe through Pd₂Si, by Pd vacancies", "series": ["Fe in silicides, on a metal's site", "Guests in Pd₂Si, on the Pd site"], "method": "Plane-wave PAW DFT in our DFT code, in a neutral periodic cell of the ideal crystal, of fixed size, at 0 K, with no zero-point energy or spin–orbit coupling. The learned potential PET-OMat-S 1.0 proposed starting structures, and gives none of the values. r²SCAN relaxed them with quicker settings: a 2×2×2 k-mesh, a smearing of 0.2 eV, coarser grids, larger cores for a host's late metals, and plane waves that fade out around 390 eV. r²SCAN's energies are single points at those structures, on a 6×6×5 mesh (interpolated from a coarser one) with that cutoff at 510 eV and a search for lower electronic and magnetic states, and are extrapolated from a smearing of 0.1 eV to none. PBEsol, RPBE and optB86b-vdW gave single points on the coarse mesh, with spin only where r²SCAN has moments and with those structures stretched to each one's own lattice, and take r²SCAN's correction for the mesh.", "search": "The potential found 25 forms and tried 115 paths between them. r²SCAN then made 20 relaxations, screened the saddles that could matter by single points, and made 17 climbing-image elastic bands, from bent starts. No saddle's vibrations were calculated. The search allows one vacancy, within 5.1 Å of the guest, and at most one host atom on a wrong site, so it leaves out clusters of vacancies. This is diffusion through the perfect lattice, while in a real film grain boundaries are often much faster.", "definitions": "The migration barrier is the highest saddle of the lowest path found on which the guest can travel without end, over the defect's lowest form. The pair has to travel as a whole, so the vacancy must also get round the guest, or leave it and come back. A binding energy is positive where the two attract. The activation energies are the highest saddle over the lone guest on its site, with and without the cost of making the vacancy, and hold at low temperature while few guests are paired. But where a vacancy costs less than the binding energy, most guests on these sites are paired in equilibrium, so the one with equilibrium vacancies counts from the pair, and equals the migration barrier. Clusters aren't allowed for. A guest that prefers another sort of site has to pay that difference too. A removed host atom goes to a reservoir at either of two limits. Each is where the host meets that pure element (face-centred cubic Pd; diamond-cubic Si) or, if that comes first, where the other element's vacancies cost nothing. Each method has its own limits, which are named as in r²SCAN. These are outer bounds, which ignore antisites, the host's other compounds and any that the guest would form. A relaxation volume is by how much the defect would swell the crystal at a fixed shape (which the bulk modulus also assumes), and directions are on the conventional cell's three axes.", "known_errors": "Against measurements, the main method's activation energies with equilibrium vacancies, taken at a pure element's chemical potential or midway between the two and not at these records' narrower limits, were 51% off on average (2.25 eV, and at worst 101% too high, for Mo in MoSi₂) for 10 cases in TiC, ZrC, NbC, NiAl, MoSi₂, TiSi₂, CoSi₂ and TiN, and 9 were too high. That misses our mark for the values. The other functionals erred alike. The cell's size and the search's limits explain a part. The rest, which wasn't tested, is probably that real samples are off stoichiometry, and diffuse by clusters of defects or along boundaries. So diffusion in a real film may be many decades faster. The barrier wasn't checked apart from the other terms. In tests, a final mesh 1.6 times as dense moved 9 barriers by 0.01 eV on average (0.4% of their size, and 0.03 eV at most), and 21 vacancies' formation energies by 0.03 eV on average (1.4% of their size, and 0.13 eV at most). Cells of twice the size moved 14 barriers by 0.09 eV on average (3.0% of their size, and 0.39 eV at most), and 12 vacancies' formation energies by 0.07 eV on average (2.3% of their size, and 0.29 eV at most). VASP in our DFT code's place moved 7 barriers by 0.01 eV on average (0.3% of their size, and 0.02 eV at most), and 4 vacancies' formation energies by 0.01 eV on average (0.3% of their size, and 0.02 eV at most). The search can miss a lower path or form. Of 53 routes that a test searched again, twice as hard and with other potentials, 4 ended with a saddle or a resting form over 0.1 eV lower, and 2 with one that much higher, by up to 23% of the barrier. Binding energies are less sure in proportion. The denser mesh moved 7 of them by 0.03 eV on average (9% of their size, and 0.06 eV at most), and the larger cells moved 10 by 0.04 eV (10%, and 0.14 eV at most).", "doubts": ["Some of these results are doubtful; see the notes after them."], "host": {"name": "Pd₂Si", "structure": "Fe₂P type", "space_group": "P-62m (189)", "r²SCAN lattice constants, Å": [6.468, 6.468, 3.505], "r²SCAN bulk modulus, GPa": 194, "supercell": "108 sites, at least 11.2 Å from their images", "formation energy, eV per atom": {"r²SCAN": -0.69, "PBEsol": -0.76, "RPBE": -0.66, "optB86b-vdW": -0.67}, "r²SCAN mean Bader charges, e": {"Pd": -0.38, "Si": 0.77}, "r²SCAN chemical potentials, in eV from the pure elements'": {"Pd-rich": {"Pd": 0.0, "Si": -2.08}, "Si-rich": {"Pd": -1.04, "Si": 0.0}}}, "values": {"migration barrier, eV": {"r²SCAN": 0.93, "PBEsol": 1.07, "RPBE": 0.84, "optB86b-vdW": 1.01}, "vacancy's formation energy, eV": {"against pure Pd": {"r²SCAN": 1.57, "PBEsol": 1.71, "RPBE": 1.44, "optB86b-vdW": 1.64}, "Pd-rich": {"r²SCAN": 1.57, "PBEsol": 1.71, "RPBE": 1.44, "optB86b-vdW": 1.64}, "Si-rich": {"r²SCAN": 0.54, "PBEsol": 0.57, "RPBE": 0.45}}, "activation energy with equilibrium vacancies, eV": {"Pd-rich": {"r²SCAN": 2.48, "PBEsol": 2.73, "RPBE": 2.25, "optB86b-vdW": 2.57}, "Si-rich": {"r²SCAN": 1.44, "PBEsol": 1.58, "RPBE": 1.26, "optB86b-vdW": 1.56}}, "binding energy of the lowest pair, eV": {"r²SCAN": 0.03, "PBEsol": 0.06, "RPBE": 0.03, "optB86b-vdW": 0.08}, "activation energy at a fixed concentration of vacancies, eV": {"r²SCAN": 0.9, "PBEsol": 1.01, "RPBE": 0.8, "optB86b-vdW": 0.93}, "the path's highest hop that moves the guest": {"in which": "the guest moves 3.43 Å", "its top over the lowest pair, eV": {"r²SCAN": 0.91, "PBEsol": 1.07, "RPBE": 0.84, "optB86b-vdW": 1.01}}, "directions": "That barrier is for travel within the (0 0 1) plane or any equivalent. A vacancy that goes further than 5.1 Å from the guest wasn't tried, and might open more directions at that barrier.", "migration barrier in all three dimensions (an upper bound), eV": {"r²SCAN": 1.05, "PBEsol": 1.07, "RPBE": 0.84, "optB86b-vdW": 1.01}}, "rates": {"about": "Each is log₁₀ of a rate in s⁻¹, as ν exp(−E/kT) with that functional's energy. ν is 2 THz, the frequency in a sine-shaped well of the limiting hop's r²SCAN height, length and mass. That leaves out the entropy and the number of equivalent hops, which can add two or more decades, and an error of 0.1 eV is 0.75 decades at 400 °C.", "one pair's passages over the highest saddle": {"100 °C": {"r²SCAN": -0.3, "PBEsol": -2.1, "RPBE": 1.0, "optB86b-vdW": -1.4}, "400 °C": {"r²SCAN": 5.3, "PBEsol": 4.3, "RPBE": 6.0, "optB86b-vdW": 4.7}, "800 °C": {"r²SCAN": 7.9, "PBEsol": 7.3, "RPBE": 8.4, "optB86b-vdW": 7.5}}}, "the lowest form, in r²SCAN": {"form": "The guest is on a site of Pd, 0.03 Å from its centre. Empty site: Pd (4.6 Å from the guest).", "guest's nearest atoms' distances, Å": {"Si": [2.66, 2.67, 2.69, 2.7, 2.77], "Pd": [2.73, 2.76, 2.81, 2.81, 2.83, 2.83, 3.38, 3.41, 3.41, 3.42, 3.46]}, "guest's Bader charge, e": 0.64, "guest's Bader volume, Å³": 11.7, "guest's moment, μB": 2.97, "relaxation volume, Å³": -7.0, "atoms around the guest (x y z from it, Å)": "Si 0.65 -1.89 -1.76; Si 0.66 1.89 -1.76; Si 0.66 1.90 1.80; Si 0.66 -1.89 1.81; Pd 2.13 0.00 1.70; Pd 2.15 0.00 -1.73; Si -2.77 0.00 0.06; Pd -1.74 1.46 -1.65; Pd -1.74 -1.45 -1.66; Pd -1.75 -1.46 1.68; Pd -1.75 1.47 1.67; Pd -0.52 -3.34 -0.01; Pd 2.60 2.20 -0.01; Pd -0.54 3.37 -0.01; Pd 2.62 -2.21 -0.01; Pd -0.06 0.01 3.46; Pd -0.04 0.01 -3.48"}, "the highest saddle, in r²SCAN": {"on a hop in which": "an atom of Pd moves 3.25 Å", "that atom's nearest atoms' distances, Å": {"Si": [2.39, 2.39], "Pd": [2.76, 2.77, 2.77, 3.04, 3.05, 3.05, 3.06]}, "guest's nearest atoms' distances, Å": {"Si": [2.39, 2.55, 2.59, 2.62, 2.65], "Pd": [2.73, 2.73, 2.75, 2.8, 2.87, 2.89]}, "guest's Bader charge, e": 0.42, "guest's Bader volume, Å³": 11.5, "guest's moment, μB": 2.45, "relaxation volume, Å³": 1.3, "atoms around the guest (x y z from it, Å)": "Si 0.67 1.98 -1.17; Si -2.55 0.13 -0.07; Si 0.71 -1.78 1.74; Si 0.71 -1.78 -1.78; Si 0.67 1.96 1.66; Pd 2.16 0.12 -1.66; Pd 2.20 0.12 1.61; Pd -1.70 -1.34 1.70; Pd -1.67 -1.31 -1.83; Pd -1.68 1.61 1.68; Pd -1.61 1.59 -1.78; Pd -0.43 -3.14 -0.04; Pd 0.01 0.13 3.44; Pd 2.73 -2.14 -0.04"}, "path": {"about": "Energies here are r²SCAN's with the quicker settings, over form A, which is the lowest with the final ones. These hops can be repeated without end, and each round advances the guest by 3.23 Å along [0 1 0] on average.", "forms": {"A": {"energy, eV": 0.0, "form": "The guest is on a site of Pd, 0.03 Å from its centre. Empty site: Pd (4.6 Å from the guest)."}, "B": {"energy, eV": 0.01, "form": "The guest is on a site of Pd, 0.06 Å from its centre. Empty site: Pd (4.7 Å from the guest)."}, "C": {"energy, eV": 0.03, "form": "The guest is on a site of Pd, 0.07 Å from its centre. Empty site: Pd (4.9 Å from the guest)."}, "D": {"energy, eV": 0.01, "form": "The guest is on a site of Pd, 0.05 Å from its centre. Empty site: Pd (3.5 Å from the guest)."}, "E": {"energy, eV": 0.04, "form": "The guest is on a site of Pd, 0.05 Å from its centre. Empty site: Pd (3.4 Å from the guest)."}, "F": {"energy, eV": 0.05, "form": "The guest is on a site of Pd, 0.1 Å from its centre. Empty site: Pd (3.5 Å from the guest)."}}, "hops": [{"from": "B", "to": "C", "in which": "an atom of Pd moves 2.62 Å", "top, eV": 0.87}, {"from": "C", "to": "D", "in which": "an atom of Pd moves 3.25 Å", "top, eV": 0.92}, {"from": "D", "to": "C", "in which": "an atom of Pd moves 3.25 Å", "top, eV": 0.92}, {"from": "C", "to": "B", "in which": "an atom of Pd moves 2.62 Å", "top, eV": 0.87}, {"from": "B", "to": "E", "in which": "an atom of Pd moves 2.62 Å", "top, eV": 0.84}, {"from": "E", "to": "F", "in which": "the guest moves 3.43 Å", "top, eV": 0.9}, {"from": "F", "to": "E", "in which": "an atom of Pd moves 3.17 Å", "top, eV": 0.88}, {"from": "E", "to": "B", "in which": "an atom of Pd moves 2.62 Å", "top, eV": 0.84}]}, "notes_on_the_results": {"doubts": ["The search stopped with hops still untried that might give a lower path."]}, "run_times": ["r²SCAN relaxation of the perfect supercell, in our DFT code (108 atoms): 83 s on 16 vCPUs (AMD EPYC).", "r²SCAN single points at the full cutoff, on the fine mesh with a search for lower electronic states, and on the coarse mesh, in our DFT code, 12 runs (107 to 108 atoms): 32 to 66 s each on one H100.", "single points in PBEsol, RPBE, optB86b-vdW, in our DFT code, 4 runs (107 to 108 atoms): 10 to 215 s each on one H100.", "relaxations of a reference crystal or molecule in each functional, in our DFT code, 8 runs (1 to 9 atoms): 6 to 66 s each on 8 vCPUs (AMD EPYC, AMD EPYC 9755, Intel Xeon).", "a search for forms and paths with the learned potential PET-OMat-S 1.0, which only proposes structures (107 atoms): 824 s on 8 vCPUs (Intel Xeon).", "a stretch of the search for the lowest path, which is many r²SCAN relaxations and elastic bands, in our DFT code (107 atoms): 1,379 s on one H100.", "a search for single sites' forms with the learned potential PET-OMat-S 1.0, which only proposes structures, 2 runs (107 to 108 atoms): 154 to 696 s each on 4 vCPUs (AMD EPYC, Intel Xeon).", "r²SCAN relaxations of one site, in our DFT code, 2 runs (107 to 108 atoms): 579 to 1,429 s each on 8 vCPUs (AMD EPYC 9755, Intel Xeon)."]}